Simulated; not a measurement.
{"material": "V₃Ir on GaP(001)", "family": "metallic compounds on III–V and II–VI semiconductors", "design": {"semiconductor": "GaP", "face": "(001)", "contact": "V3Ir"}, "name": "V₃Ir on GaP(001)", "semiconductor": "GaP", "semiconductor_face": "(001)", "contact": "V3Ir", "contact_structure": "relaxed from COD 1523683", "contact_space_group": "Pm-3n", "spin": "none, so any magnetic order is left out", "terminating_element": null, "segregated_element": null, "method": "Periodic cells of alternating semiconductor and contact, each with two interfaces and its own orientation of the contact, which takes the strain. The learned potential PET-MAD chose each cell's endings and arrangement. Our DFT code then relaxed all but the semiconductor's middle in r²SCAN (PAW, 480 eV). A barrier joins r²SCAN's Fermi level to the bulk's HSE06 band edges through the electrostatic potential in that middle, with spin–orbit coupling in the valence edge. It and the interface energy are means of the cell's two interfaces. The interface energy is against the bulk semiconductor and the strained contact, whose strain energy is the learned potential's, at the chemical potentials given, and against the pure element for any added atoms. A relaxation has settled once its forces are under 0.12 eV/Å and the next step promises under 0.03 eV, or once they are under 0.35 eV/Å and two steps have gained under 0.03 eV.", "check_against_measurements": {"summary": "This method failed its comparison with measurements on such contacts. Against 47 published barriers of cleanly laid contacts on III–V crystals, nearly all pure metals and two on an antimony-covered face, it was 0.30 eV off (root mean square), and 0.19 eV too low on average. The difference between two contacts on one crystal was 0.22 eV off, which is worse than the 0.17 eV of predicting none, though the difference between two semiconductors under one metal did beat that. These compounds, the ordered alloys and interface energies are unchecked. So these values are this method's, and aren't known to be a real contact's.", "properties": {}}, "notes": ["every interface is clean and at 0 K; the search lets the outer 3 to 4 Å of each crystal mix, which for a reactive metal can take up most or all of the contact, as that may be only 11 Å thick", "the search is short and can miss the lowest arrangement, and the barriers have no image lowering or band bending", "the k-mesh is shifted to leave out the zone's centre, so states at a band's very edge aren't sampled; a negative barrier means that the Fermi level lies in the band, and its size is rough", "VASP supplied the band edges' small steps from the k-mesh to the true extrema, and the spin–orbit shift"], "caution": "Some of these results are doubtful; see the notes after them.", "electron_barrier_eV": 1.13, "hole_barrier_eV": 1.1, "hse06_band_gap_eV": 2.23, "interface_energy_J_per_m2": 0.91, "values_are": "means over the cells", "cells_without_a_result": 0, "barrier_standard_error_eV": 0.11, "barrier_standard_error_is": "from the difference between a cell's two interfaces", "chemical_potentials_against_the_elements_eV": {"Ga": -0.53, "P": -0.53, "V": -0.38, "Ir": -1.13}, "cells": [{"contact_face": "(110)", "contact_strains_percent": [-0.8, -6.4], "area_angstrom2": 89.1, "formula": "Ga48Ir18P54V75", "electron_barrier_eV": 1.19, "hole_barrier_eV": 1.04, "interface_energy_J_per_m2": 0.47, "k_mesh": [4, 2, 1], "largest_force_eV_per_angstrom": 0.082, "relaxation_settled": true, "thickest_mixed_layer_angstrom": 1.2, "contact_atoms": 93, "contact_atoms_over_3.6_angstrom_from_the_semiconductors": 54, "structure_from_the_learned_potential": {"lattice_angstrom": [[7.707, 0.0, 0.0], [0.0, 11.561, 0.0], [1.469, 4.921, 36.231]], "species": ["Ir", "Ir", "Ir", "Ir", "Ir", "Ir", "V", "V", "V", "V", "V", "V", "V", "V", "V", "V", "V", "V", "V", "V", "V", "V", "V", "V", "P", "P", "P", "P", "P", "P", "V", "Ga", "Ga", "Ga", "Ga", "Ga", "Ga", "P", "P", "P", "P", "P", "P", "Ga", "Ga", "Ga", "Ga", "Ga", "Ga", "P", "P", "P", "P", "P", "P", "Ga", "Ga", "Ga", "Ga", "Ga", "Ga", "P", "P", "P", "P", "P", "P", "Ga", "Ga", "Ga", "Ga", "Ga", "Ga", "P", "P", "P", "P", "P", "P", "Ga", "Ga", "Ga", "Ga", "Ga", "Ga", "P", "P", "P", "P", "P", "P", "Ga", "Ga", "Ga", "Ga", "Ga", "Ga", "P", "P", "P", "P", "P", "P", "Ga", "Ga", "Ga", "Ga", "Ga", "Ga", "P", "P", "P", "P", "P", "P", "Ga", "Ga", "Ga", "Ga", "Ga", "Ga", "V", "V", "P", "P", "P", "P", "P", "P", "V", "V", "V", "V", "V", "V", "V", "V", "V", "V", "V", "V", "V", "V", "V", "V", "V", "V", "Ir", "Ir", "Ir", "Ir", "Ir", "Ir", "V", "V", "V", "V", "V", "V", "V", "V", "V", "V", "V", "V", "V", "V", "V", "V", "V", "V", "Ir", "Ir", "Ir", "Ir", "Ir", "Ir", "V", "V", "V", "V", "V", "V", "V", "V", "V", "V", "V", "V", "V", "V", "V", "V", "V", "V"], "cartesian_positions_angstrom": [[5.755, 9.636, -13.998], [1.911, 9.641, -13.997], [0.606, 5.783, -13.97], [7.062, 1.937, -13.969], [3.176, 1.93, -13.943], [4.492, 5.79, -13.943], [7.676, 11.076, -13.168], [-0.009, 8.202, -13.17], [5.146, 0.511, -13.151], [2.521, 7.207, -13.151], [5.094, 3.364, -13.117], [2.572, 4.355, -13.116], [3.832, 9.641, -12.284], [7.688, 3.86, -12.253], [5.12, 7.714, -12.25], [2.55, 0.005, -12.247], [6.4, 5.803, -12.106], [1.269, 1.918, -12.11], [6.372, 10.05, -11.308], [1.297, 9.229, -11.305], [6.456, 1.524, -11.279], [1.22, 6.202, -11.279], [3.829, 2.275, -11.149], [3.84, 5.447, -11.147], [3.124, 7.754, -10.918], [4.55, 11.53, -10.919], [5.664, 3.837, -10.892], [0.54, 11.501, -10.886], [7.131, 7.78, -10.888], [2.003, 3.883, -10.889], [7.682, 3.826, -9.756], [5.182, 5.826, -8.945], [2.516, 1.882, -8.934], [5.491, 1.929, -8.851], [2.218, 5.764, -8.854], [5.896, 9.702, -8.863], [1.803, 9.565, -8.862], [1.868, 3.79, -7.555], [5.845, 3.916, -7.566], [5.735, 7.72, -7.552], [1.972, 11.547, -7.548], [1.953, 7.672, -7.437], [5.754, 0.027, -7.432], [3.838, -0.017, -6.099], [3.856, 3.855, -6.157], [3.869, 7.724, -6.102], [0.028, 0.02, -6.15], [-0.001, 3.854, -6.105], [-0.027, 7.687, -6.152], [3.854, 1.927, -4.769], [3.854, 5.781, -4.769], [3.854, 9.634, -4.769], [0.0, 1.927, -4.769], [0.0, 5.781, -4.769], [0.0, 9.634, -4.769], [5.781, 9.634, -3.406], [5.781, 1.927, -3.406], [5.781, 5.781, -3.406], [1.927, 9.634, -3.406], [1.927, 1.927, -3.406], [1.927, 5.781, -3.406], [5.781, 0.0, -2.044], [5.781, 3.854, -2.044], [5.781, 7.708, -2.044], [1.927, 0.0, -2.044], [1.927, 3.854, -2.044], [1.927, 7.708, -2.044], [0.0, 7.708, -0.681], [0.0, 0.0, -0.681], [0.0, 3.854, -0.681], [3.854, 7.708, -0.681], [3.854, 0.0, -0.681], [3.854, 3.854, -0.681], [0.0, 9.634, 0.681], [0.0, 1.927, 0.681], [0.0, 5.781, 0.681], [3.854, 9.634, 0.681], [3.854, 1.927, 0.681], [3.854, 5.781, 0.681], [1.927, 5.781, 2.044], [1.927, 9.634, 2.044], [1.927, 1.927, 2.044], [5.781, 5.781, 2.044], [5.781, 9.634, 2.044], [5.781, 1.927, 2.044], [1.927, 7.708, 3.406], [1.927, 0.0, 3.406], [1.927, 3.854, 3.406], [5.781, 7.708, 3.406], [5.781, 0.0, 3.406], [5.781, 3.854, 3.406], [3.854, 3.854, 4.769], [3.854, 7.708, 4.769], [3.854, 0.0, 4.769], [7.708, 3.854, 4.769], [7.708, 7.708, 4.769], [7.708, 0.0, 4.769], [3.78, 5.785, 6.13], [3.872, 9.629, 6.142], [3.862, 1.92, 6.138], [7.645, 5.784, 6.113], [7.766, 9.635, 6.128], [7.764, 1.923, 6.158], [5.835, 9.69, 7.442], [5.709, 5.81, 7.455], [5.807, 1.995, 7.46], [1.835, 5.783, 7.485], [1.969, 9.621, 7.539], [1.984, 1.865, 7.57], [5.73, 3.923, 8.805], [5.868, 0.058, 8.803], [1.785, 7.668, 8.872], [5.723, 7.792, 8.885], [1.876, 3.828, 8.917], [2.092, 11.489, 9.026], [3.699, 7.041, 10.036], [0.053, 11.306, 10.194], [3.896, 4.415, 10.206], [7.599, 6.93, 10.223], [7.488, 4.366, 10.319], [4.148, 11.055, 10.377], [5.313, 8.847, 11.095], [1.795, 2.978, 11.176], [4.737, 1.255, 12.11], [3.263, 8.704, 12.169], [7.33, 8.76, 12.181], [0.793, 1.101, 12.186], [2.083, 4.998, 12.268], [5.881, 4.875, 12.28], [4.053, 6.377, 12.528], [6.598, 11.097, 12.563], [6.688, 2.62, 12.588], [1.411, 7.264, 12.663], [1.456, 10.28, 12.665], [3.94, 3.473, 12.675], [4.051, 10.718, 13.343], [2.76, 1.093, 13.544], [6.567, 6.832, 13.565], [5.286, 8.765, 13.594], [0.149, 4.933, 13.67], [1.453, 3.018, 13.683], [5.335, 1.564, 14.423], [0.144, 0.582, 14.423], [0.183, 9.282, 14.442], [2.726, 8.27, 14.455], [2.759, 5.418, 14.504], [5.282, 4.428, 14.521], [2.126, 10.716, 15.266], [5.927, 10.71, 15.274], [4.667, 6.847, 15.328], [0.794, 6.858, 15.331], [7.217, 2.986, 15.35], [3.387, 2.991, 15.348], [6.58, 8.295, 16.181], [1.446, 4.442, 16.225], [4.015, 0.574, 16.149], [6.594, 5.413, 16.22], [1.458, 1.546, 16.19], [4.026, 9.28, 16.168], [5.3, 2.988, 17.065], [0.169, 10.703, 17.014], [2.734, 6.862, 17.056], [4.018, 4.926, 17.085], [6.585, 1.053, 17.052], [1.454, 8.793, 17.04], [5.301, 7.341, 17.92], [0.164, 3.478, 17.921], [2.736, 11.189, 17.895], [0.166, 6.376, 17.922], [2.734, 2.508, 17.923], [5.306, 10.221, 17.904], [2.094, 4.931, 18.797], [4.658, 1.061, 18.776], [7.231, 8.783, 18.78], [5.948, 4.929, 18.794], [0.802, 1.062, 18.78], [3.38, 8.787, 18.783], [4.024, 6.377, 19.67], [6.584, 2.508, 19.65], [1.446, 10.218, 19.653], [4.019, 3.48, 19.658], [6.585, 11.183, 19.664], [1.456, 7.348, 19.664], [2.731, 1.061, 20.497], [5.304, 8.782, 20.521], [0.165, 4.933, 20.502], [1.447, 2.996, 20.506], [4.018, 10.697, 20.526], [6.588, 6.865, 20.529], [2.745, 5.425, 21.39], [5.302, 1.552, 21.368], [0.169, 9.278, 21.392], [5.303, 4.445, 21.375], [0.154, 0.574, 21.386], [2.732, 8.288, 21.396]]}, "structure_relaxed_in_r2scan": {"lattice_angstrom": [[7.707, 0.0, 0.0], [0.0, 11.561, 0.0], [1.455, 4.921, 36.253]], "species": ["Ir", "Ir", "Ir", "Ir", "Ir", "Ir", "V", "V", "V", "V", "V", "V", "V", "V", "V", "V", "V", "V", "V", "V", "V", "V", "V", "V", "P", "P", "P", "P", "P", "P", "V", "Ga", "Ga", "Ga", "Ga", "Ga", "Ga", "P", "P", "P", "P", "P", "P", "Ga", "Ga", "Ga", "Ga", "Ga", "Ga", "P", "P", "P", "P", "P", "P", "Ga", "Ga", "Ga", "Ga", "Ga", "Ga", "P", "P", "P", "P", "P", "P", "Ga", "Ga", "Ga", "Ga", "Ga", "Ga", "P", "P", "P", "P", "P", "P", "Ga", "Ga", "Ga", "Ga", "Ga", "Ga", "P", "P", "P", "P", "P", "P", "Ga", "Ga", "Ga", "Ga", "Ga", "Ga", "P", "P", "P", "P", "P", "P", "Ga", "Ga", "Ga", "Ga", "Ga", "Ga", "P", "P", "P", "P", "P", "P", "Ga", "Ga", "Ga", "Ga", "Ga", "Ga", "V", "V", "P", "P", "P", "P", "P", "P", "V", "V", "V", "V", "V", "V", "V", "V", "V", "V", "V", "V", "V", "V", "V", "V", "V", "V", "Ir", "Ir", "Ir", "Ir", "Ir", "Ir", "V", "V", "V", "V", "V", "V", "V", "V", "V", "V", "V", "V", "V", "V", "V", "V", "V", "V", "Ir", "Ir", "Ir", "Ir", "Ir", "Ir", "V", "V", "V", "V", "V", "V", "V", "V", "V", "V", "V", "V", "V", "V", "V", "V", "V", "V"], "cartesian_positions_angstrom": [[5.763, 9.632, -13.992], [1.907, 9.642, -13.988], [0.623, 5.781, -13.973], [7.049, 1.936, -13.974], [3.198, 1.93, -13.947], [4.476, 5.788, -13.947], [7.692, 11.092, -13.177], [-0.02, 8.182, -13.177], [5.141, 0.491, -13.148], [2.529, 7.223, -13.146], [5.106, 3.386, -13.102], [2.569, 4.332, -13.1], [3.835, 9.638, -12.281], [7.691, 3.859, -12.26], [5.121, 7.71, -12.237], [2.552, 0.007, -12.236], [6.409, 5.81, -12.129], [1.266, 1.907, -12.133], [6.382, 10.047, -11.3], [1.288, 9.23, -11.294], [6.462, 1.52, -11.284], [1.211, 6.194, -11.278], [3.836, 2.293, -11.152], [3.84, 5.421, -11.154], [3.114, 7.752, -10.921], [4.558, 11.524, -10.922], [5.681, 3.849, -10.886], [0.542, 11.503, -10.902], [7.131, 7.776, -10.901], [1.993, 3.863, -10.884], [7.688, 3.858, -9.733], [5.084, 5.812, -8.909], [2.615, 1.902, -8.9], [5.498, 1.942, -8.865], [2.202, 5.769, -8.864], [5.926, 9.705, -8.867], [1.768, 9.565, -8.865], [1.87, 3.788, -7.559], [5.835, 3.926, -7.563], [5.728, 7.709, -7.565], [1.978, 11.561, -7.564], [1.944, 7.669, -7.447], [5.764, 0.042, -7.448], [3.844, -0.018, -6.112], [3.852, 3.854, -6.16], [3.863, 7.725, -6.112], [0.032, 0.022, -6.158], [-0.002, 3.854, -6.114], [-0.032, 7.686, -6.158], [3.854, 1.927, -4.769], [3.854, 5.781, -4.769], [3.854, 9.634, -4.769], [0.0, 1.927, -4.769], [0.0, 5.781, -4.769], [0.0, 9.634, -4.769], [5.781, 9.634, -3.406], [5.781, 1.927, -3.406], [5.781, 5.781, -3.406], [1.927, 9.634, -3.406], [1.927, 1.927, -3.406], [1.927, 5.781, -3.406], [5.781, 0.0, -2.044], [5.781, 3.854, -2.044], [5.781, 7.708, -2.044], [1.927, 0.0, -2.044], [1.927, 3.854, -2.044], [1.927, 7.708, -2.044], [0.0, 7.708, -0.681], [0.0, 0.0, -0.681], [0.0, 3.854, -0.681], [3.854, 7.708, -0.681], [3.854, 0.0, -0.681], [3.854, 3.854, -0.681], [0.0, 9.634, 0.681], [0.0, 1.927, 0.681], [0.0, 5.781, 0.681], [3.854, 9.634, 0.681], [3.854, 1.927, 0.681], [3.854, 5.781, 0.681], [1.927, 5.781, 2.044], [1.927, 9.634, 2.044], [1.927, 1.927, 2.044], [5.781, 5.781, 2.044], [5.781, 9.634, 2.044], [5.781, 1.927, 2.044], [1.927, 7.708, 3.406], [1.927, 0.0, 3.406], [1.927, 3.854, 3.406], [5.781, 7.708, 3.406], [5.781, 0.0, 3.406], [5.781, 3.854, 3.406], [3.854, 3.854, 4.769], [3.854, 7.708, 4.769], [3.854, 0.0, 4.769], [7.708, 3.854, 4.769], [7.708, 7.708, 4.769], [7.708, 0.0, 4.769], [3.777, 5.785, 6.122], [3.9, 9.629, 6.145], [3.89, 1.916, 6.133], [7.636, 5.787, 6.107], [7.78, 9.638, 6.132], [7.783, 1.924, 6.162], [5.858, 9.67, 7.476], [5.701, 5.788, 7.461], [5.829, 1.958, 7.476], [1.823, 5.773, 7.476], [1.993, 9.62, 7.533], [2.018, 1.87, 7.572], [5.711, 3.892, 8.806], [5.918, 0.037, 8.843], [1.793, 7.671, 8.85], [5.75, 7.756, 8.91], [1.893, 3.834, 8.889], [2.157, 11.491, 9.009], [3.681, 7.007, 10.034], [0.134, 11.258, 10.193], [3.876, 4.386, 10.211], [7.663, 6.897, 10.24], [7.482, 4.36, 10.282], [4.17, 11.06, 10.396], [5.299, 8.836, 11.072], [1.749, 2.972, 11.18], [4.695, 1.248, 12.105], [3.238, 8.733, 12.162], [7.292, 8.724, 12.176], [0.753, 1.116, 12.19], [2.03, 4.99, 12.262], [5.88, 4.918, 12.276], [4.007, 6.381, 12.522], [6.553, 11.069, 12.56], [6.642, 2.644, 12.593], [1.389, 7.263, 12.675], [1.387, 10.286, 12.65], [3.927, 3.482, 12.674], [4.013, 10.723, 13.426], [2.722, 1.096, 13.552], [6.559, 6.826, 13.606], [5.267, 8.763, 13.611], [0.121, 4.945, 13.71], [1.432, 3.023, 13.699], [5.308, 1.555, 14.409], [0.112, 0.602, 14.425], [0.156, 9.267, 14.444], [2.71, 8.291, 14.459], [2.753, 5.407, 14.493], [5.267, 4.443, 14.528], [2.081, 10.714, 15.284], [5.923, 10.713, 15.286], [4.643, 6.853, 15.335], [0.802, 6.859, 15.349], [7.188, 2.988, 15.361], [3.377, 2.986, 15.344], [6.576, 8.301, 16.201], [1.438, 4.448, 16.233], [4.006, 0.582, 16.167], [6.567, 5.412, 16.243], [1.428, 1.542, 16.197], [4.004, 9.284, 16.184], [5.28, 2.989, 17.076], [0.15, 10.71, 17.028], [2.728, 6.861, 17.063], [4.004, 4.925, 17.078], [6.565, 1.058, 17.053], [1.441, 8.79, 17.044], [5.29, 7.338, 17.926], [0.152, 3.475, 17.93], [2.718, 11.184, 17.905], [0.159, 6.377, 17.939], [2.716, 2.508, 17.922], [5.289, 10.225, 17.915], [2.082, 4.928, 18.809], [4.645, 1.061, 18.794], [7.216, 8.784, 18.796], [5.93, 4.928, 18.814], [0.786, 1.061, 18.793], [3.367, 8.784, 18.797], [4.016, 6.382, 19.691], [6.573, 2.516, 19.675], [1.437, 10.221, 19.674], [4.002, 3.471, 19.679], [6.568, 11.18, 19.681], [1.441, 7.344, 19.681], [2.72, 1.061, 20.528], [5.292, 8.784, 20.556], [0.153, 4.93, 20.534], [1.436, 2.993, 20.529], [4.004, 10.699, 20.549], [6.578, 6.862, 20.551], [2.721, 5.422, 21.395], [5.286, 1.545, 21.379], [0.146, 9.265, 21.4], [5.291, 4.447, 21.386], [0.151, 0.575, 21.387], [2.73, 8.297, 21.401]]}}, {"contact_face": "(100)", "contact_strains_percent": [2.5, 2.5], "area_angstrom2": 118.8, "formula": "Ga64Ir25P74V80", "electron_barrier_eV": 1.07, "hole_barrier_eV": 1.16, "interface_energy_J_per_m2": 1.34, "rough_electron_barriers_at_the_semiconductors_upper_and_lower_faces_from_the_field_in_its_middle_eV": [1.3, 0.85], "k_mesh": [4, 4, 1], "largest_force_eV_per_angstrom": 0.072, "relaxation_settled": true, "thickest_mixed_layer_angstrom": 1.2, "contact_atoms": 105, "contact_atoms_over_3.6_angstrom_from_the_semiconductors": 63, "structure_from_the_learned_potential": {"lattice_angstrom": [[7.707, 7.707, 0.0], [-7.707, 7.707, 0.0], [2.444, 3.863, 35.431]], "species": ["V", "V", "V", "V", "V", "Ir", "V", "V", "Ir", "V", "V", "Ir", "Ir", "V", "V", "V", "V", "V", "V", "Ir", "V", "V", "P", "V", "P", "P", "V", "P", "P", "P", "P", "P", "V", "Ga", "Ga", "Ga", "Ga", "Ga", "Ga", "Ga", "Ga", "P", "P", "P", "P", "P", "P", "P", "P", "Ga", "Ga", "Ga", "Ga", "Ga", "Ga", "Ga", "Ga", "P", "P", "P", "P", "P", "P", "P", "P", "Ga", "Ga", "Ga", "Ga", "Ga", "Ga", "Ga", "Ga", "P", "P", "P", "P", "P", "P", "P", "P", "Ga", "Ga", "Ga", "Ga", "Ga", "Ga", "Ga", "Ga", "P", "P", "P", "P", "P", "P", "P", "P", "Ga", "Ga", "Ga", "Ga", "Ga", "Ga", "Ga", "Ga", "P", "P", "P", "P", "P", "P", "P", "P", "Ga", "Ga", "Ga", "Ga", "Ga", "Ga", "Ga", "Ga", "P", "P", "P", "P", "P", "P", "P", "P", "Ga", "Ga", "Ga", "Ga", "Ga", "Ga", "Ga", "Ga", "P", "P", "P", "P", "P", "P", "P", "P", "Ga", "Ga", "Ga", "Ga", "Ga", "Ga", "Ga", "Ga", "P", "P", "P", "P", "P", "P", "P", "P", "P", "P", "V", "V", "V", "V", "V", "Ir", "V", "V", "V", "V", "V", "V", "V", "Ir", "Ir", "Ir", "Ir", "V", "V", "V", "V", "V", "V", "V", "V", "Ir", "Ir", "Ir", "Ir", "Ir", "V", "V", "V", "V", "V", "V", "V", "V", "V", "V", "V", "V", "V", "V", "V", "Ir", "Ir", "Ir", "Ir", "Ir", "V", "V", "V", "V", "V", "V", "V", "V", "V", "V", "V", "V", "V", "V", "V", "Ir", "Ir", "Ir", "Ir", "Ir", "V", "V", "V", "V", "V", "V", "V", "V", "V", "V"], "cartesian_positions_angstrom": [[-1.798, 9.58, -13.378], [2.778, 8.018, -13.366], [1.215, 3.44, -13.332], [-3.402, 4.942, -13.251], [-0.215, 14.204, -13.142], [5.053, 7.336, -12.345], [-0.66, 1.561, -12.277], [4.713, 9.932, -12.25], [-1.116, 4.197, -12.224], [0.104, 11.413, -12.175], [-3.724, 7.724, -12.152], [-4.157, 10.468, -12.21], [0.554, 8.761, -12.209], [3.171, 5.292, -12.266], [-2.193, 12.287, -12.183], [0.938, 6.128, -12.194], [2.47, 10.648, -12.121], [-1.404, 6.92, -12.146], [-6.11, 8.46, -12.043], [-5.561, 5.69, -11.789], [-1.848, 9.515, -11.192], [1.196, 3.465, -11.088], [-3.332, 5.716, -10.945], [2.779, 7.839, -10.949], [-0.038, 13.306, -10.851], [4.427, 6.037, -10.394], [6.509, 7.512, -10.384], [-0.26, 5.325, -10.279], [-4.039, 9.19, -10.262], [0.23, 10.029, -10.21], [3.746, 9.887, -10.1], [0.164, 1.636, -10.05], [0.556, 7.576, -9.887], [2.147, 5.499, -9.678], [-5.747, 5.803, -9.206], [5.732, 9.693, -8.838], [-2.114, 5.709, -8.856], [-1.978, 9.548, -8.751], [-1.703, 13.345, -8.697], [1.947, 9.724, -8.608], [-5.647, 9.571, -8.605], [1.803, 7.624, -7.603], [2.015, 3.97, -7.616], [-1.952, 7.62, -7.452], [5.789, 7.692, -7.502], [-5.783, 7.56, -7.503], [1.947, 11.739, -7.512], [-1.915, 3.845, -7.45], [-1.889, 11.47, -7.405], [7.713, 7.701, -6.116], [0.079, 3.88, -6.163], [-3.859, 3.868, -6.107], [-3.893, 7.683, -6.098], [-3.872, 11.581, -6.112], [3.774, 7.685, -6.184], [0.007, 7.7, -6.094], [0.065, 11.572, -6.088], [0.0, 1.927, -4.769], [0.0, 5.781, -4.769], [-3.854, 5.781, -4.769], [-3.854, 9.634, -4.769], [3.854, 5.781, -4.769], [3.854, 9.634, -4.769], [0.0, 9.634, -4.769], [0.0, 13.488, -4.769], [1.927, 13.488, -3.406], [1.927, 1.927, -3.406], [-1.927, 1.927, -3.406], [-1.927, 5.781, -3.406], [-1.927, 9.634, -3.406], [5.781, 5.781, -3.406], [1.927, 5.781, -3.406], [1.927, 9.634, -3.406], [-5.781, 7.708, -2.044], [1.927, 3.854, -2.044], [-1.927, 3.854, -2.044], [-1.927, 7.708, -2.044], [-1.927, 11.561, -2.044], [5.781, 7.708, -2.044], [1.927, 7.708, -2.044], [1.927, 11.561, -2.044], [-3.854, 3.854, -0.681], [-3.854, 7.708, -0.681], [7.708, 7.708, -0.681], [0.0, 3.854, -0.681], [0.0, 7.708, -0.681], [0.0, 11.561, -0.681], [-3.854, 11.561, -0.681], [3.854, 7.708, -0.681], [-3.854, 5.781, 0.681], [-3.854, 9.634, 0.681], [0.0, 1.927, 0.681], [0.0, 5.781, 0.681], [0.0, 9.634, 0.681], [0.0, 13.488, 0.681], [3.854, 5.781, 0.681], [3.854, 9.634, 0.681], [-1.927, 1.927, 2.044], [-1.927, 5.781, 2.044], [-5.781, 5.781, 2.044], [-5.781, 9.634, 2.044], [1.927, 5.781, 2.044], [1.927, 9.634, 2.044], [-1.927, 9.634, 2.044], [-1.927, 13.488, 2.044], [-1.927, 3.854, 3.406], [-1.927, 7.708, 3.406], [-5.781, 7.708, 3.406], [1.927, 3.854, 3.406], [1.927, 7.708, 3.406], [1.927, 11.561, 3.406], [-1.927, 11.561, 3.406], [5.781, 7.708, 3.406], [7.708, 7.708, 4.769], [0.0, 3.854, 4.769], [3.854, 11.561, 4.769], [-3.854, 7.708, 4.769], [-3.854, 11.561, 4.769], [3.854, 7.708, 4.769], [0.0, 7.708, 4.769], [0.0, 11.561, 4.769], [-0.031, 1.919, 6.118], [0.028, 5.779, 6.124], [-3.84, 5.777, 6.115], [-3.858, 9.64, 6.115], [3.844, 5.798, 6.138], [3.847, 9.618, 6.166], [-0.003, 9.636, 6.145], [0.012, 13.484, 6.146], [-5.801, 9.587, 7.434], [-1.897, 5.782, 7.449], [-1.94, 9.666, 7.487], [-5.738, 5.782, 7.495], [5.765, 5.842, 7.49], [1.928, 5.799, 7.523], [1.911, 9.605, 7.533], [5.784, 9.602, 7.535], [1.988, 3.785, 8.791], [-2.037, 7.695, 8.78], [2.009, 11.555, 8.884], [-1.88, 11.639, 8.857], [-1.907, 3.867, 8.854], [-5.887, 7.71, 8.86], [1.826, 7.696, 8.963], [5.846, 7.699, 8.96], [0.092, 12.268, 10.056], [0.064, 3.63, 10.101], [-3.802, 11.348, 10.189], [-3.986, 7.629, 10.2], [3.859, 7.773, 10.219], [-0.227, 7.983, 10.28], [-3.803, 3.942, 10.331], [0.058, 15.044, 10.483], [-3.424, 9.423, 11.573], [-4.833, 5.987, 11.85], [0.342, 1.928, 11.813], [4.455, 9.656, 11.854], [3.132, 5.155, 11.905], [-1.568, 6.475, 11.906], [-0.117, 10.931, 11.969], [1.571, 9.358, 12.081], [0.148, 4.996, 12.069], [-2.199, 13.076, 12.171], [0.525, 13.256, 12.525], [-1.011, 8.818, 12.634], [-2.569, 4.267, 12.657], [3.778, 7.328, 12.723], [2.36, 2.875, 12.718], [-0.176, 3.405, 13.772], [5.652, 9.27, 13.849], [0.311, 0.671, 13.851], [1.8, 5.408, 13.886], [-5.182, 7.664, 13.842], [-2.862, 6.898, 13.885], [-1.317, 11.526, 13.936], [3.327, 9.983, 13.922], [1.376, 8.002, 13.948], [6.103, 6.671, 13.956], [-3.238, 9.611, 13.936], [-4.805, 4.901, 13.937], [1.039, 10.787, 14.008], [4.122, 4.619, 14.034], [-0.526, 6.194, 14.029], [-2.441, 4.202, 14.992], [2.157, 2.699, 15.002], [0.621, 13.445, 15.037], [-0.939, 8.835, 15.057], [3.708, 7.31, 15.072], [-0.167, 11.144, 16.279], [-1.729, 6.523, 16.263], [4.487, 9.601, 16.22], [2.922, 4.98, 16.277], [-6.296, 8.056, 16.21], [-4.396, 6.129, 16.202], [1.759, 9.19, 16.238], [0.24, 4.576, 16.201], [6.43, 7.718, 16.265], [-2.848, 10.752, 16.277], [2.549, 11.504, 16.282], [0.995, 6.877, 16.295], [-0.515, 2.269, 16.207], [-2.065, 13.085, 16.251], [-3.631, 8.449, 16.224], [0.632, 13.461, 17.369], [-0.933, 8.827, 17.437], [-2.455, 4.198, 17.377], [3.709, 7.286, 17.396], [2.166, 2.656, 17.408], [-4.772, 4.981, 18.576], [1.389, 8.062, 18.593], [-0.141, 3.428, 18.551], [6.019, 6.507, 18.584], [-3.238, 9.599, 18.643], [1.006, 10.75, 18.601], [-0.537, 6.119, 18.575], [5.639, 9.216, 18.558], [4.108, 4.574, 18.625], [-5.141, 7.678, 18.593], [3.307, 9.975, 18.575], [1.779, 5.345, 18.588], [0.258, 0.74, 18.569], [-1.322, 11.528, 18.633], [-2.868, 6.914, 18.594], [0.63, 13.457, 19.758], [-0.948, 8.83, 19.801], [-2.464, 4.205, 19.74], [3.697, 7.284, 19.762], [2.199, 2.652, 19.827], [-0.152, 11.135, 20.952], [-1.706, 6.503, 20.922], [4.476, 9.594, 20.872], [2.96, 4.964, 20.944], [-6.304, 8.066, 20.934], [-4.377, 6.15, 20.916], [1.754, 9.224, 20.952], [0.261, 4.577, 20.879], [6.422, 7.694, 20.865], [-2.854, 10.74, 21.094], [2.538, 11.508, 20.92], [0.982, 6.909, 20.89], [-0.51, 2.241, 20.883], [-2.08, 13.076, 20.977], [-3.614, 8.455, 21.067]]}, "structure_relaxed_in_r2scan": {"lattice_angstrom": [[7.707, 7.707, 0.0], [-7.707, 7.707, 0.0], [2.449, 3.857, 35.398]], "species": ["V", "V", "V", "V", "V", "Ir", "V", "V", "Ir", "V", "V", "Ir", "Ir", "V", "V", "V", "V", "V", "V", "Ir", "V", "V", "P", "V", "P", "P", "V", "P", "P", "P", "P", "P", "V", "Ga", "Ga", "Ga", "Ga", "Ga", "Ga", "Ga", "Ga", "P", "P", "P", "P", "P", "P", "P", "P", "Ga", "Ga", "Ga", "Ga", "Ga", "Ga", "Ga", "Ga", "P", "P", "P", "P", "P", "P", "P", "P", "Ga", "Ga", "Ga", "Ga", "Ga", "Ga", "Ga", "Ga", "P", "P", "P", "P", "P", "P", "P", "P", "Ga", "Ga", "Ga", "Ga", "Ga", "Ga", "Ga", "Ga", "P", "P", "P", "P", "P", "P", "P", "P", "Ga", "Ga", "Ga", "Ga", "Ga", "Ga", "Ga", "Ga", "P", "P", "P", "P", "P", "P", "P", "P", "Ga", "Ga", "Ga", "Ga", "Ga", "Ga", "Ga", "Ga", "P", "P", "P", "P", "P", "P", "P", "P", "Ga", "Ga", "Ga", "Ga", "Ga", "Ga", "Ga", "Ga", "P", "P", "P", "P", "P", "P", "P", "P", "Ga", "Ga", "Ga", "Ga", "Ga", "Ga", "Ga", "Ga", "P", "P", "P", "P", "P", "P", "P", "P", "P", "P", "V", "V", "V", "V", "V", "Ir", "V", "V", "V", "V", "V", "V", "V", "Ir", "Ir", "Ir", "Ir", "V", "V", "V", "V", "V", "V", "V", "V", "Ir", "Ir", "Ir", "Ir", "Ir", "V", "V", "V", "V", "V", "V", "V", "V", "V", "V", "V", "V", "V", "V", "V", "Ir", "Ir", "Ir", "Ir", "Ir", "V", "V", "V", "V", "V", "V", "V", "V", "V", "V", "V", "V", "V", "V", "V", "Ir", "Ir", "Ir", "Ir", "Ir", "V", "V", "V", "V", "V", "V", "V", "V", "V", "V"], "cartesian_positions_angstrom": [[-1.806, 9.595, -13.402], [2.788, 8.024, -13.348], [1.213, 3.458, -13.333], [-3.413, 4.949, -13.25], [-0.243, 14.224, -13.149], [5.055, 7.322, -12.34], [-0.696, 1.582, -12.252], [4.747, 9.94, -12.213], [-1.102, 4.204, -12.225], [0.055, 11.427, -12.132], [-3.702, 7.755, -12.134], [-4.153, 10.47, -12.233], [0.521, 8.752, -12.237], [3.161, 5.285, -12.228], [-2.224, 12.266, -12.181], [0.907, 6.171, -12.209], [2.403, 10.656, -12.103], [-1.409, 6.928, -12.135], [-6.09, 8.467, -12.053], [-5.577, 5.713, -11.847], [-1.858, 9.543, -11.159], [1.232, 3.461, -11.084], [-3.356, 5.721, -10.963], [2.738, 7.871, -10.933], [-0.023, 13.339, -10.86], [4.403, 6.098, -10.385], [6.477, 7.532, -10.308], [-0.241, 5.339, -10.275], [-4.066, 9.229, -10.277], [0.292, 9.995, -10.259], [3.72, 9.972, -10.106], [0.248, 1.585, -10.061], [0.548, 7.6, -9.793], [2.132, 5.52, -9.682], [-5.712, 5.815, -9.245], [5.754, 9.71, -8.919], [-2.121, 5.699, -8.884], [-1.961, 9.523, -8.726], [-1.677, 13.332, -8.713], [1.96, 9.707, -8.597], [-5.616, 9.619, -8.578], [1.782, 7.629, -7.578], [2.023, 4.012, -7.603], [-1.976, 7.596, -7.447], [5.801, 7.701, -7.534], [-5.777, 7.577, -7.512], [1.948, 11.738, -7.518], [-1.901, 3.828, -7.467], [-1.873, 11.464, -7.411], [7.712, 7.702, -6.135], [0.086, 3.882, -6.173], [-3.848, 3.858, -6.123], [-3.902, 7.682, -6.1], [-3.866, 11.583, -6.118], [3.782, 7.682, -6.218], [-0.017, 7.697, -6.098], [0.072, 11.572, -6.093], [0.0, 1.927, -4.769], [0.0, 5.781, -4.769], [-3.854, 5.781, -4.769], [-3.854, 9.634, -4.769], [3.854, 5.781, -4.769], [3.854, 9.634, -4.769], [0.0, 9.634, -4.769], [0.0, 13.488, -4.769], [1.927, 13.488, -3.406], [1.927, 1.927, -3.406], [-1.927, 1.927, -3.406], [-1.927, 5.781, -3.406], [-1.927, 9.634, -3.406], [5.781, 5.781, -3.406], [1.927, 5.781, -3.406], [1.927, 9.634, -3.406], [-5.781, 7.708, -2.044], [1.927, 3.854, -2.044], [-1.927, 3.854, -2.044], [-1.927, 7.708, -2.044], [-1.927, 11.561, -2.044], [5.781, 7.708, -2.044], [1.927, 7.708, -2.044], [1.927, 11.561, -2.044], [-3.854, 3.854, -0.681], [-3.854, 7.708, -0.681], [7.708, 7.708, -0.681], [0.0, 3.854, -0.681], [0.0, 7.708, -0.681], [0.0, 11.561, -0.681], [-3.854, 11.561, -0.681], [3.854, 7.708, -0.681], [-3.854, 5.781, 0.681], [-3.854, 9.634, 0.681], [0.0, 1.927, 0.681], [0.0, 5.781, 0.681], [0.0, 9.634, 0.681], [0.0, 13.488, 0.681], [3.854, 5.781, 0.681], [3.854, 9.634, 0.681], [-1.927, 1.927, 2.044], [-1.927, 5.781, 2.044], [-5.781, 5.781, 2.044], [-5.781, 9.634, 2.044], [1.927, 5.781, 2.044], [1.927, 9.634, 2.044], [-1.927, 9.634, 2.044], [-1.927, 13.488, 2.044], [-1.927, 3.854, 3.406], [-1.927, 7.708, 3.406], [-5.781, 7.708, 3.406], [1.927, 3.854, 3.406], [1.927, 7.708, 3.406], [1.927, 11.561, 3.406], [-1.927, 11.561, 3.406], [5.781, 7.708, 3.406], [7.708, 7.708, 4.769], [0.0, 3.854, 4.769], [3.854, 11.561, 4.769], [-3.854, 7.708, 4.769], [-3.854, 11.561, 4.769], [3.854, 7.708, 4.769], [0.0, 7.708, 4.769], [0.0, 11.561, 4.769], [-0.034, 1.918, 6.117], [0.028, 5.778, 6.119], [-3.836, 5.78, 6.109], [-3.862, 9.638, 6.112], [3.84, 5.798, 6.135], [3.853, 9.619, 6.168], [0.007, 9.639, 6.141], [0.018, 13.487, 6.144], [-5.808, 9.585, 7.441], [-1.896, 5.774, 7.449], [-1.938, 9.659, 7.478], [-5.73, 5.795, 7.504], [5.766, 5.838, 7.485], [1.922, 5.793, 7.53], [1.917, 9.614, 7.548], [5.786, 9.587, 7.555], [1.991, 3.778, 8.792], [-2.031, 7.693, 8.77], [2.038, 11.575, 8.9], [-1.887, 11.629, 8.834], [-1.901, 3.864, 8.85], [-5.889, 7.719, 8.874], [1.813, 7.698, 8.964], [5.839, 7.676, 8.982], [0.088, 12.216, 10.039], [0.067, 3.647, 10.114], [-3.803, 11.359, 10.205], [-3.97, 7.668, 10.198], [3.834, 7.716, 10.215], [-0.234, 7.986, 10.288], [-3.766, 3.953, 10.346], [0.062, 14.966, 10.512], [-3.368, 9.449, 11.574], [-4.805, 6.095, 11.918], [0.292, 1.962, 11.848], [4.452, 9.636, 11.819], [3.119, 5.192, 11.899], [-1.578, 6.451, 11.887], [-0.132, 10.965, 11.979], [1.588, 9.317, 12.07], [0.236, 5.017, 12.06], [-2.154, 13.028, 12.132], [0.565, 13.298, 12.576], [-1.045, 8.817, 12.636], [-2.618, 4.231, 12.697], [3.733, 7.372, 12.74], [2.343, 2.843, 12.757], [-0.167, 3.452, 13.795], [5.698, 9.244, 13.799], [0.269, 0.668, 13.822], [1.799, 5.424, 13.893], [-5.152, 7.656, 13.838], [-2.871, 6.891, 13.871], [-1.339, 11.513, 13.948], [3.338, 9.98, 13.908], [1.386, 8.019, 13.99], [6.07, 6.636, 13.954], [-3.239, 9.603, 13.954], [-4.797, 4.898, 13.957], [1.052, 10.785, 13.978], [4.125, 4.639, 14.01], [-0.501, 6.2, 14.002], [-2.451, 4.201, 15.02], [2.164, 2.67, 15.007], [0.606, 13.468, 15.014], [-0.948, 8.831, 15.038], [3.707, 7.314, 15.065], [-0.166, 11.153, 16.257], [-1.718, 6.522, 16.237], [4.488, 9.604, 16.194], [2.929, 4.978, 16.265], [-6.301, 8.06, 16.197], [-4.399, 6.128, 16.195], [1.753, 9.204, 16.227], [0.242, 4.584, 16.191], [6.428, 7.725, 16.238], [-2.857, 10.755, 16.271], [2.538, 11.503, 16.251], [0.987, 6.874, 16.289], [-0.517, 2.275, 16.167], [-2.067, 13.095, 16.228], [-3.634, 8.438, 16.226], [0.626, 13.46, 17.358], [-0.934, 8.833, 17.408], [-2.449, 4.206, 17.367], [3.707, 7.285, 17.387], [2.147, 2.668, 17.404], [-4.776, 4.975, 18.558], [1.378, 8.065, 18.574], [-0.142, 3.429, 18.526], [6.028, 6.521, 18.56], [-3.239, 9.605, 18.628], [0.995, 10.751, 18.578], [-0.55, 6.134, 18.577], [5.637, 9.217, 18.533], [4.101, 4.57, 18.607], [-5.144, 7.678, 18.572], [3.308, 9.986, 18.545], [1.773, 5.353, 18.591], [0.258, 0.744, 18.545], [-1.323, 11.535, 18.61], [-2.869, 6.926, 18.586], [0.63, 13.453, 19.729], [-0.931, 8.831, 19.776], [-2.464, 4.2, 19.72], [3.688, 7.273, 19.728], [2.178, 2.656, 19.803], [-0.171, 11.13, 20.929], [-1.704, 6.516, 20.939], [4.468, 9.594, 20.848], [2.942, 4.964, 20.943], [-6.297, 8.078, 20.913], [-4.368, 6.142, 20.916], [1.755, 9.222, 20.911], [0.252, 4.584, 20.849], [6.413, 7.701, 20.84], [-2.86, 10.749, 21.054], [2.536, 11.502, 20.88], [0.977, 6.9, 20.877], [-0.518, 2.266, 20.852], [-2.098, 13.076, 20.958], [-3.619, 8.462, 21.031]]}}], "notes_on_the_results": {"notes": ["in cells 1 and 2 the two interfaces together are rich in the semiconductor's anions, as the search could choose among a face's endings and add atoms; a real contact with fewer to draw on could have another barrier", "the chemical potentials given are in the middle of the range that the two crystals allow; the search could add or remove atoms at those, as if from a reservoir, and the interface energy includes what that gained; had the two crystals been their only source, with pure elements left over, the same cells would give about 1.7 J/m², or less if those elements reacted in turn"]}, "run_times": ["structure search with the learned potential PET-MAD, 2 runs (195 to 243 atoms): 1,086 to 1,432 s each on 16 vCPUs (AMD EPYC).", "r²SCAN relaxation in our DFT code (195 atoms): 416 s on 16 vCPUs (AMD EPYC).", "r²SCAN single point in our DFT code (195 atoms): 1,250 s on 16 vCPUs (AMD EPYC).", "r²SCAN relaxation in our DFT code (243 atoms): 453 s on 60 vCPUs (AMD EPYC).", "r²SCAN single point in our DFT code (243 atoms): 353 s on 60 vCPUs (AMD EPYC)."]}